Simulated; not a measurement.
{"material": "Pmmn Cu₃Al(100) on R-3m PdCoO₂(01-12)", "family": "joints between two conductors", "design": {"substrate": "PdCoO2", "film": "Cu3Al", "fit": 1}, "method": "One abrupt interface between two stoichiometric slabs in vacuum, at 0 K, with the film strained to the substrate. Indices are on the axes of each space group's standard setting. Each crystal was relaxed beforehand in r²SCAN+rVV10 in VASP. The learned potential PET-MAD ranked its faces and endings, and with D3 chose the arrangement, and but for magnetic metals and some other magnets set the film's thinning and inner displacements and each slab's far face, which DFT holds as they are. r²SCAN+rVV10 in our DFT code (PAW, 480 eV, dipole correction) relaxed up to 6 Å on each side of the interface, and the same atoms of each slab alone, for up to three pairs of endings. The values are those of the pair with the highest work of separation less the cost of its two cuts, which is the potential's less what the bare slabs gain in DFT.", "check_against_measurements": {"summary": "The works were compared with published values for 30 pairs. The 6 pairs of solid elements, whose values rest on estimated surface energies, were 0.27 J/m² off (root mean square), but the 24 of a metal on a carbide, nitride or boride, mostly measured as liquid drops and then raised by 28% (the median by which the solid metals' calculated surface energies exceed their liquids' measured surface tensions), were 1.3 J/m² too high on average, and their differences hardly beat predicting none (1.15 against 1.26 J/m²). The work functions of 41 faces, nearly all of elements, were 0.31 eV off, and 0.11 eV too low on average. Works between other compounds, and the distance, are unchecked. About a fifth of the library was added after this comparison: most of its magnets, ordered alloys and semimetals, every crystal of over 24 atoms, and those with Pr, Nd or a noble gas.", "properties": {"work of separation": {"bar": "missed, with an error in a change of 1.18 J/m², against a bar of 0.45 and 1.44 for predicting no change", "least_change_taken_as_resolved": "1.45 J/m²"}, "contact potential": {"bar": "missed, with an error in a change of 0.41 eV, against a bar of 0.30 and 0.82 for predicting no change", "least_change_taken_as_resolved": "0.45 eV"}}}, "warnings": ["Nothing tests how far the two crystals would react in time, or whether this interface could be grown. Other faces, endings or oxygen contents can give very different values."], "substrate": {"formula": "PdCoO2", "space_group": "R-3m", "lattice_lengths_A": [2.817, 2.817, 17.74], "face": "(01-12)", "cells_in_the_ending": 1, "outer_planes_before_relaxing": "O, PdCo at 0.5 Å, O at 1.1 Å, O at 2.4 Å", "on_the_relaxed_bare_face": "each element's outermost atom lies at a depth of 0.0 Å for O, 0.5 Å for Co and 0.6 Å for Pd", "bare_work_function_eV": 5.02}, "film": {"formula": "Cu3Al", "space_group": "Pmmn", "lattice_lengths_A": [4.175, 5.096, 4.498], "face": "(100)", "cells_in_the_ending": 1, "outer_planes_before_relaxing": "Cu₃Al, Cu₃Al at 2.1 Å", "on_the_relaxed_bare_face": "each element's outermost atom lies at a depth of 0.0 Å for Al and 0.1 Å for Cu", "note": "The lattice lengths are the unstrained crystal's, and the bare levels the strained film's.", "bare_work_function_eV": 4.92}, "fit": "3 cells of Cu₃Al(100) on 4 of PdCoO₂(01-12), with [01-1] along [20-2-1], in 69.1 Å² and 152 atoms; the film is strained by +1.3% and −0.8% in the plane and +0.0% along its normal", "values": {"work_of_separation_J_per_m2": 2.24, "shortest_distance_across_A": 1.89, "contact_potential_eV": -0.1}, "standard_errors": {}, "definitions": {"work_of_separation_J_per_m2": "The energy to part the interface into two relaxed slabs, with the film still strained.", "shortest_distance_across_A": "The shortest distance between an atom of the substrate and one of the film.", "contact_potential_eV": "The film's work function less the substrate's, on the bare faces that join."}, "search": ["the learned potential PET-MAD, with D3's dispersion, relaxed 32 placings, and has a work of separation of 2.62 J/m² for this one", "PdCoO₂ ends, before relaxing and in one cell of its face, in O, PdCo at 0.5 Å, O at 1.1 Å, O at 2.4 Å", "Cu₃Al ends, before relaxing and in one cell of its face, in Cu₃Al, Cu₃Al at 2.1 Å"], "other_endings": [], "bonding": "shortest distance across 1.89 Å (Al–O, the film's atom first); contacts within 1.17 times their covalent radii and 0.7 Å of both atoms' shortest: Al–O 4.3 per nm² at 1.89–1.99 Å, Cu–O 5.8 per nm² at 1.94–2.23 Å, Cu–Co 8.7 per nm² at 2.46–2.95 Å, Al–Co 1.4 per nm² at 2.49 Å, Al–Pd 1.4 per nm² at 2.51 Å, Cu–Pd 10.1 per nm² at 2.52–3.07 Å", "structure": {"cell_A": [[2.817, 6.133, 0.0], [-8.451, 6.133, 0.0], [0.0, 0.0, 35.84]], "symbols": "O Co Pd O O Co Pd O O Co Pd O O Co Pd O O Co Pd O O Co Pd O O Co Pd O O Co Pd O O Co Pd O O Co Pd O O Co Pd O O Co Pd O O Co Pd O O Co Pd O O Co Pd O O Co Pd O O Co Pd O O Co Pd O O Co Pd O O Co Pd O Cu Cu Cu Al Cu Cu Cu Al Cu Cu Cu Al Cu Cu Cu Al Cu Cu Cu Al Cu Cu Cu Al Cu Cu Cu Al Cu Cu Cu Al Cu Cu Cu Al Cu Cu Cu Al Cu Cu Cu Al Cu Cu Cu Al Cu Cu Cu Al Cu Cu Cu Al Cu Cu Cu Al Cu Cu Cu Al Cu Cu Cu Al Cu Cu Cu Al", "substrate_atoms": 80, "positions_from_the_learned_potential_A": [[-4.23, 8.5, 6.6], [-5.63, 9.54, 7.14], [-4.22, 6.62, 7.17], [-4.22, 10.77, 7.59], [-5.63, 9.18, 8.94], [-4.23, 10.32, 9.45], [-5.63, 7.25, 9.48], [-5.63, 11.46, 9.99], [-4.22, 9.83, 11.28], [-5.63, 10.97, 11.81], [-4.23, 7.91, 11.81], [-7.04, 5.98, 12.34], [-5.63, 10.49, 13.63], [-7.04, 5.5, 14.16], [-5.63, 8.56, 14.16], [-5.63, 6.64, 14.69], [-4.25, 11.12, 15.98], [-5.67, 6.1, 16.56], [-4.23, 9.2, 16.56], [-4.25, 7.2, 17.22], [-1.41, 8.5, 6.6], [-2.82, 9.54, 7.14], [-1.41, 6.62, 7.17], [-4.22, 4.63, 7.59], [-2.82, 9.18, 8.94], [-4.23, 4.19, 9.45], [-2.82, 7.25, 9.48], [-5.63, 5.32, 9.99], [-4.22, 3.7, 11.28], [-5.63, 4.84, 11.81], [-1.41, 7.91, 11.81], [-4.22, 5.98, 12.34], [-5.63, 4.36, 13.64], [-4.22, 5.51, 14.18], [-2.82, 8.56, 14.17], [-2.81, 6.65, 14.73], [-4.21, 5.03, 16.0], [-2.79, 6.11, 16.61], [-4.19, 3.1, 16.48], [-1.3, 7.3, 17.17], [-7.04, 8.5, 6.6], [0.0, 3.41, 7.14], [-7.04, 6.62, 7.17], [1.41, 4.63, 7.59], [0.0, 3.05, 8.94], [1.41, 4.19, 9.45], [0.0, 1.12, 9.48], [0.0, 5.32, 9.99], [1.41, 3.7, 11.28], [0.0, 4.84, 11.81], [-7.04, 7.91, 11.81], [1.41, 5.98, 12.34], [-0.0, 4.36, 13.63], [1.4, 5.49, 14.16], [-0.01, 2.42, 14.15], [-0.01, 0.5, 14.7], [1.4, 4.97, 15.99], [-5.64, 12.23, 16.55], [1.39, 3.04, 16.5], [-7.06, 7.24, 17.01], [-1.41, 2.37, 6.6], [-2.82, 3.41, 7.14], [1.41, 6.62, 7.17], [-1.41, 4.63, 7.59], [-2.82, 3.05, 8.94], [-1.41, 4.19, 9.45], [0.0, 7.25, 9.48], [-2.82, 5.32, 9.99], [-1.41, 3.7, 11.28], [-2.82, 4.84, 11.81], [-1.41, 1.77, 11.81], [-1.41, 5.98, 12.34], [-2.81, 4.37, 13.64], [-1.41, 5.51, 14.16], [-2.81, 2.43, 14.14], [0.01, 6.64, 14.68], [-1.4, 5.02, 15.99], [0.02, 6.07, 16.55], [-1.41, 3.1, 16.51], [-1.45, 1.13, 17.18], [0.81, 6.63, 29.15], [-5.99, 6.12, 29.15], [-5.52, 11.23, 29.15], [0.34, 1.52, 29.24], [-4.07, 11.02, 27.08], [-6.65, 7.44, 27.08], [2.28, 6.44, 27.08], [-6.42, 10.01, 27.09], [0.81, 6.62, 25.01], [-6.0, 6.12, 25.02], [-5.54, 11.22, 25.01], [0.34, 1.51, 25.01], [-4.06, 11.05, 22.95], [-6.65, 7.45, 22.95], [2.27, 6.43, 22.94], [-6.41, 10.01, 22.95], [0.75, 6.65, 20.83], [-5.98, 6.13, 20.84], [-5.51, 11.22, 20.87], [0.31, 1.51, 20.91], [-4.0, 11.08, 18.69], [-6.72, 7.49, 18.91], [2.24, 6.36, 18.94], [-6.3, 10.03, 18.71], [-3.88, 4.58, 29.15], [0.58, 4.07, 29.15], [-1.77, 3.05, 29.15], [-1.53, 5.61, 29.24], [-0.31, 2.84, 27.08], [-0.08, 5.4, 27.08], [-2.42, 4.39, 27.08], [0.15, 7.96, 27.09], [-3.89, 4.58, 25.01], [0.57, 4.08, 25.02], [-1.78, 3.05, 25.01], [-1.54, 5.6, 25.01], [-0.32, 2.86, 22.94], [-0.06, 5.41, 22.96], [-2.42, 4.37, 22.94], [0.16, 7.97, 22.92], [-3.87, 4.6, 20.87], [0.61, 4.07, 20.9], [-1.79, 3.03, 20.74], [-1.53, 5.54, 20.94], [-0.24, 2.92, 18.83], [-0.08, 5.29, 18.89], [-2.48, 4.34, 18.67], [0.09, 7.93, 18.4], [-5.76, 8.67, 29.15], [-1.3, 8.16, 29.15], [-3.64, 7.14, 29.15], [-3.41, 9.7, 29.24], [-2.19, 6.93, 27.08], [-1.96, 9.49, 27.08], [-4.29, 8.48, 27.08], [-4.54, 5.92, 27.09], [-5.77, 8.67, 25.01], [-1.31, 8.17, 25.02], [-3.66, 7.13, 25.01], [-3.42, 9.69, 25.01], [-2.18, 6.94, 22.95], [-1.94, 9.48, 22.95], [-4.3, 8.47, 22.96], [-4.54, 5.92, 22.94], [-5.79, 8.66, 20.89], [-1.29, 8.19, 20.82], [-3.64, 7.14, 20.91], [-3.42, 9.72, 20.92], [-2.13, 6.82, 18.99], [-2.01, 9.61, 18.87], [-4.25, 8.55, 18.99], [-4.46, 6.01, 18.75]], "relaxed_positions_A": [[-4.23, 8.5, 6.6], [-5.63, 9.54, 7.14], [-4.22, 6.62, 7.17], [-4.22, 10.77, 7.59], [-5.63, 9.18, 8.94], [-4.23, 10.32, 9.45], [-5.63, 7.25, 9.48], [-5.63, 11.46, 9.99], [-4.22, 9.83, 11.28], [-5.63, 10.97, 11.81], [-4.23, 7.91, 11.81], [-7.04, 5.98, 12.33], [-5.64, 10.48, 13.63], [-7.05, 5.49, 14.16], [-5.63, 8.54, 14.14], [-5.63, 6.63, 14.68], [-4.25, 11.1, 15.97], [-5.67, 6.07, 16.57], [-4.25, 9.17, 16.54], [-4.25, 7.17, 17.23], [-1.41, 8.5, 6.6], [-2.82, 9.54, 7.14], [-1.41, 6.62, 7.17], [-4.22, 4.63, 7.59], [-2.82, 9.18, 8.94], [-4.23, 4.19, 9.45], [-2.82, 7.25, 9.48], [-5.63, 5.32, 9.99], [-4.22, 3.7, 11.28], [-5.63, 4.84, 11.81], [-1.41, 7.91, 11.81], [-4.23, 5.98, 12.34], [-5.63, 4.35, 13.63], [-4.22, 5.5, 14.17], [-2.82, 8.55, 14.16], [-2.81, 6.65, 14.71], [-4.22, 5.0, 15.99], [-2.8, 6.08, 16.61], [-4.2, 3.07, 16.47], [-1.31, 7.29, 17.17], [-7.04, 8.5, 6.6], [0.0, 3.41, 7.14], [-7.04, 6.62, 7.17], [1.41, 4.63, 7.59], [0.0, 3.05, 8.94], [1.41, 4.19, 9.45], [0.0, 1.12, 9.48], [0.0, 5.32, 9.99], [1.41, 3.7, 11.28], [0.0, 4.84, 11.81], [-7.04, 7.91, 11.81], [1.41, 5.98, 12.33], [-0.01, 4.35, 13.63], [1.4, 5.49, 14.16], [-0.01, 2.41, 14.13], [-0.01, 0.49, 14.69], [1.4, 4.96, 15.98], [-5.64, 12.2, 16.56], [1.39, 3.02, 16.48], [-7.07, 7.22, 17.01], [-1.41, 2.37, 6.6], [-2.82, 3.41, 7.14], [1.41, 6.62, 7.17], [-1.41, 4.63, 7.59], [-2.82, 3.05, 8.94], [-1.41, 4.19, 9.45], [0.0, 7.25, 9.48], [-2.82, 5.32, 9.99], [-1.41, 3.7, 11.28], [-2.82, 4.84, 11.81], [-1.41, 1.77, 11.81], [-1.41, 5.98, 12.33], [-2.82, 4.36, 13.63], [-1.41, 5.5, 14.16], [-2.81, 2.41, 14.13], [0.0, 6.64, 14.68], [-1.4, 5.0, 15.98], [0.01, 6.05, 16.57], [-1.4, 3.07, 16.48], [-1.45, 1.13, 17.19], [0.81, 6.62, 29.19], [-5.99, 6.11, 29.19], [-5.52, 11.22, 29.19], [0.34, 1.51, 29.28], [-4.07, 11.01, 27.11], [-6.66, 7.43, 27.12], [2.28, 6.42, 27.12], [-6.42, 10.0, 27.13], [0.81, 6.61, 25.05], [-6.01, 6.11, 25.05], [-5.54, 11.21, 25.05], [0.34, 1.5, 25.05], [-4.07, 11.04, 22.98], [-6.65, 7.43, 22.97], [2.27, 6.4, 22.97], [-6.4, 9.98, 22.98], [0.77, 6.65, 20.85], [-5.97, 6.14, 20.85], [-5.5, 11.21, 20.88], [0.31, 1.52, 20.93], [-3.97, 11.06, 18.71], [-6.72, 7.46, 18.9], [2.27, 6.34, 18.94], [-6.28, 10.03, 18.7], [-3.88, 4.57, 29.19], [0.58, 4.06, 29.19], [-1.77, 3.04, 29.19], [-1.53, 5.6, 29.28], [-0.31, 2.83, 27.11], [-0.08, 5.39, 27.12], [-2.42, 4.38, 27.12], [0.15, 7.95, 27.13], [-3.89, 4.57, 25.05], [0.57, 4.07, 25.05], [-1.78, 3.04, 25.05], [-1.54, 5.59, 25.05], [-0.33, 2.85, 22.96], [-0.06, 5.39, 22.98], [-2.42, 4.35, 22.97], [0.16, 7.95, 22.94], [-3.87, 4.58, 20.89], [0.62, 4.07, 20.92], [-1.79, 3.04, 20.75], [-1.53, 5.54, 20.97], [-0.22, 2.91, 18.83], [-0.06, 5.29, 18.92], [-2.45, 4.32, 18.66], [0.1, 7.91, 18.43], [-5.76, 8.66, 29.19], [-1.3, 8.15, 29.19], [-3.64, 7.13, 29.19], [-3.41, 9.69, 29.28], [-2.19, 6.92, 27.11], [-1.96, 9.48, 27.12], [-4.3, 8.47, 27.12], [-4.54, 5.91, 27.13], [-5.77, 8.66, 25.05], [-1.31, 8.16, 25.05], [-3.66, 7.12, 25.05], [-3.42, 9.68, 25.05], [-2.19, 6.93, 22.98], [-1.95, 9.45, 22.97], [-4.3, 8.45, 22.98], [-4.54, 5.89, 22.96], [-5.79, 8.66, 20.89], [-1.29, 8.18, 20.83], [-3.64, 7.13, 20.92], [-3.41, 9.72, 20.95], [-2.12, 6.79, 19.0], [-1.98, 9.58, 18.88], [-4.23, 8.53, 18.99], [-4.45, 5.98, 18.74]], "largest_force_eV_per_A": 0.01}, "run_times": ["structure search with the learned potential PET-MAD and D3 (152 atoms): 239 s on 16 vCPUs (Intel Xeon).", "r²SCAN+rVV10 relaxation of a slab in our DFT code, 3 runs (72 to 152 atoms): 84 to 888 s each on 16 vCPUs (Intel Xeon).", "r²SCAN+rVV10 single point of a slab in our DFT code, 3 runs (72 to 152 atoms): 135 to 1,151 s each on 16 vCPUs (Intel Xeon)."]}